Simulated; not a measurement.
{"step": "O–H → H on another O, sought towards the channel's middle, in a cell of charge +1", "site": "one of the stack's own O atoms", "place": "1.9 Å into the amorphous Al₂O₃ from interface 1, amorphous InGaZn₄O₇ under amorphous Al₂O₃", "stack": "amorphous Al₂O₃ on amorphous InGaZn₄O₇", "series": ["a proton's hop in amorphous Al₂O₃, towards the channel's middle, in a stack of amorphous Al₂O₃ on amorphous InGaZn₄O₇, by its depth at interface 1, amorphous InGaZn₄O₇ under amorphous Al₂O₃"], "model": "The clean cell has 273 atoms and is 11.0 × 11.0 Å in the plane. It repeats 14 Å of amorphous InGaZn₄O₇ and 11 Å of amorphous Al₂O₃, with no vacuum. The periodic stack has 14 Å of amorphous InGaZn₄O₇ and 11 Å of amorphous Al₂O₃, with two abrupt interfaces and no hydrogen. Both glasses were melted and quenched together, with walls to keep their cations from mixing, on the learned potential NEP89, and then annealed on the learned potential PET-MAD, while a restraint kept the layers from polarising along the normal. This one was chosen from 10 that r²SCAN relaxed, by their energies, gaps, built-in fields and odd coordinations. r²SCAN aged it by keeping whichever of 490 local disturbances lowered it, and relaxed its atoms and its period at a fixed area. The disorder of so small a cell leaves a built-in field of about 0.6 V/nm in the amorphous Al₂O₃, in r²SCAN. It is one model of many possible local structures.", "method": "Plane-wave PAW DFT in our DFT code, with waves that fade out about a cutoff of 510 eV and end at 561, the one k-point (¼, ¼, ¼) and 0.01 eV of Gaussian smearing. A model of springs sketched routes for this step, with its possible partners and the sides from which they meet. A learned potential followed those, and proposed 4 routes. The meta-GGA r²SCAN took a single point at each one's top, and relaxed the ends of the lowest 3, with all atoms free in a fixed lattice. It ran a climbing-image nudged elastic band of five inner images on 2 of them, and the one with about the lowest top is given, with a preference for the named bonds and for low ends. The screened hybrid HSE06 then relaxed that route's ends and band again. The values in the double range-separated hybrid HISS are single points on HSE06's structures. A charge's periodic images are removed by this study's own solution of Komsa and Pasquarello's model for layered dielectrics. A band edge is the bulk's in the same functional, lined up by the potential in its layer. Every functional's start, top and end were solved with a search for lower electronic states. This is one step at one site of one model, and another mechanism can be lower. The energies have no vibrations, tunnelling or temperature.", "known_errors": "Against 10 measured activation energies of H₂'s reaction with dangling bonds and of the H's loss, with zero-point terms, HSE06 was 0.35 eV off on average (16% of their size). That missed our marks, but beat predicting no change between like cases. The others' mean misses were: HISS 0.36 eV (17%), r²SCAN 0.39 eV (18%). At the Si and Ge of a channel, its barriers counted from H₂ in the gas were on average 0.33 eV too low (21%), and its energies to free an H atom 0.48 eV too high (18%). Some of the measured barriers count from H₂ dissolved in the oxide, which could move that first error by 0.1 eV (6%) either way. Those are all in Si, SiGe, SiC or SiO₂, and no other material's, passivant's or step's energy was checked. In 162 cases drawn at random, a wider search from another seed found a top over 0.1 eV lower in r²SCAN for 11, by up to 1.05 eV (65% of its barrier). In 124 cases, VASP's r²SCAN barrier on the same structures differed by 0.01 eV on average (0.9%).", "notes": ["In r²SCAN another route's end, with the products placed otherwise, lies 0.09 eV under this one's, so the barrier from there is that much higher."], "conventions": "The reaction energy is the end's less the start's. Each is this route's own local minimum, with the reactants or the products side by side, and their lowest form can lie well under it. Atoms keep their numbers in the clean stack, but for added ones and the site's own H, which follow those, and z runs across the layers. Each near atom is given in one periodic image, so a bond may cross the cell's edge. An IAO charge is an atom's charge in our DFT code's intrinsic atomic orbitals. This thin cell's gap is wider than the bulk's, so it can hold a carrier on atoms that it would leave in a thick layer.", "bonds_in_HSE06": {"broken": ["Zn24–O104", "Zn34–O143", "Zn38–O77", "O87–Al192", "O101–Al186", "O101–H274"], "formed": ["Zn34–O222", "Zn38–O269", "O101–Al144", "O101–Al146", "O104–H274"]}, "barrier_eV": {"HSE06": 1.6, "HISS": 1.77, "r²SCAN": 1.57}, "reverse_barrier_eV": {"HSE06": 0.68, "HISS": 0.77, "r²SCAN": 0.68}, "reaction_energy_eV": {"HSE06": 0.92, "HISS": 0.99, "r²SCAN": 0.89}, "agreement_of_the_functionals": {"spread_of_the_barrier": "0.20 eV, or 12% of HSE06's barrier", "all_give_the_reaction_energy_one_sign": true}, "paths": {"HSE06": {"distance_along_it_angstrom": [0.0, 1.08, 2.22, 3.38, 4.5, 5.78, 6.92], "uncorrected_energy_eV": [0.0, 0.2, 0.62, 1.14, 1.57, 0.96, 0.89], "lengths_angstrom": {"Zn24–O104": [2.05, 2.17, 2.17, 2.12, 2.2, 2.48, 2.7], "Zn34–O143": [2.19, 2.36, 2.24, 2.42, 2.66, 2.63, 2.66], "Zn34–O222": [2.48, 2.26, 2.4, 2.26, 2.13, 2.11, 2.1], "Zn38–O77": [2.26, 2.68, 2.95, 2.9, 2.91, 3.06, 3.33], "Zn38–O269": [3.0, 2.54, 2.21, 2.2, 2.18, 2.1, 2.03], "O87–Al192": [1.98, 2.03, 1.97, 1.96, 2.03, 2.29, 2.47], "O101–Al144": [2.49, 2.14, 2.43, 2.36, 2.05, 1.97, 1.96], "O101–Al146": [3.08, 2.83, 2.22, 2.07, 1.96, 1.94, 1.94], "O101–Al186": [1.94, 2.63, 2.99, 2.97, 2.57, 2.77, 2.82], "O101–H274": [0.97, 0.97, 0.96, 0.96, 1.23, 2.54, 3.6], "O104–H274": [3.85, 4.02, 3.41, 2.33, 1.23, 0.97, 0.96]}}, "r²SCAN": {"distance_along_it_angstrom": [0.0, 1.2, 2.26, 3.49, 4.51, 5.68, 6.89], "uncorrected_energy_eV": [0.0, 0.17, 0.6, 1.16, 1.55, 1.0, 0.88], "lengths_angstrom": {"Zn24–O104": [2.06, 2.2, 2.18, 2.12, 2.2, 2.46, 2.7], "Zn34–O143": [2.18, 2.31, 2.23, 2.38, 2.6, 2.59, 2.59], "Zn34–O222": [2.48, 2.29, 2.39, 2.27, 2.16, 2.13, 2.13], "Zn38–O77": [2.3, 2.8, 2.92, 2.88, 2.88, 3.02, 3.33], "Zn38–O269": [2.94, 2.39, 2.21, 2.2, 2.18, 2.1, 2.02], "O87–Al192": [1.98, 2.03, 1.96, 1.96, 2.03, 2.25, 2.45], "O101–Al144": [2.47, 2.14, 2.43, 2.32, 2.05, 1.97, 1.96], "O101–Al146": [3.09, 2.81, 2.23, 2.07, 1.96, 1.94, 1.95], "O101–Al186": [1.95, 2.75, 3.02, 2.95, 2.6, 2.78, 2.85], "O101–H274": [0.97, 0.97, 0.97, 0.97, 1.25, 2.45, 3.59], "O104–H274": [3.88, 4.04, 3.41, 2.23, 1.23, 0.97, 0.96]}}}, "hydrogen's_vibrations_in_r²SCAN": {"moving_atoms_with_all_others_held": ["H274"], "harmonic_modes_per_cm": {"start": [826, 858, 3496], "top": ["905i", 1429, 1809], "end": [567, 988, 3557]}, "zero_point_energy_to_add_eV": {"barrier": {"H": -0.12, "D": -0.085}, "reverse_barrier": {"H": -0.116, "D": -0.082}, "reaction_energy": {"H": -0.004, "D": -0.003}}}, "rates": {"about": "Estimates as (kT/h) exp(−barrier/kT), with any zero-point term above, and with no entropy or tunnelling. They are for atoms that already lie as at that end, so the supply of a reactant isn't in them. A barrier under 0.15 eV has none, nor has a path with no top between its ends, or an end that is held or that lies over a dip. The isotope ratio is from the harmonic partition functions of the modes above. An error of 0.1 eV is a factor of 18 at 125 °C, and of 6 at 400 °C.", "forward at 125 °C": {"log10_per_second": {"HSE06": -5.8, "HISS": -8.0, "r²SCAN": -5.4}, "spread_in_decades": 2.6, "rate_over_that_with_D_for_every_moving_H": 3.1}, "forward at 400 °C": {"log10_per_second": {"HSE06": 2.1, "HISS": 0.8, "r²SCAN": 2.3}, "spread_in_decades": 1.5, "rate_over_that_with_D_for_every_moving_H": 2.2}, "reverse at 125 °C": {"log10_per_second": {"HSE06": 5.8, "HISS": 4.6, "r²SCAN": 5.8}, "spread_in_decades": 1.2, "rate_over_that_with_D_for_every_moving_H": 3.1}, "reverse at 400 °C": {"log10_per_second": {"HSE06": 8.9, "HISS": 8.3, "r²SCAN": 8.9}, "spread_in_decades": 0.6, "rate_over_that_with_D_for_every_moving_H": 2.2}}, "electrons_in_HSE06": {"gap of amorphous InGaZn₄O₇, eV": 2.47, "start": {"iao_charges": {"H274": 0.4, "O101": -0.77, "O104": -1.11}}, "top": {"iao_charges": {"H274": 0.33, "O101": -0.82, "O104": -1.01}}, "end": {"iao_charges": {"H274": 0.34, "O101": -0.89, "O104": -0.88}}}, "ends_in_HSE06": {"start": [{"atom": "H274", "bonds_angstrom": {"O101": 0.97}}, {"atom": "O101", "bonds_angstrom": {"H274": 0.97, "Al192": 1.881, "Al186": 1.939}, "bond_angles_degrees": [92.9, 111.5, 114.4]}, {"atom": "O104", "bonds_angstrom": {"Al186": 1.754, "Zn38": 1.854, "Zn24": 2.053}, "bond_angles_degrees": [95.9, 110.0, 154.1]}], "end": [{"atom": "H274", "bonds_angstrom": {"O104": 0.959}}, {"atom": "O101", "bonds_angstrom": {"Al192": 1.775, "Al146": 1.943, "Al144": 1.958}, "bond_angles_degrees": [93.3, 97.9, 153.9]}, {"atom": "O104", "bonds_angstrom": {"H274": 0.959, "Al186": 1.765, "Zn38": 1.922}, "bond_angles_degrees": [101.7, 122.7, 128.9]}]}, "near_atoms_in_HSE06_angstrom": {"start": {"H274": [0.4, 0.7, 2.49], "O104": [-0.98, -1.09, -0.63], "O101": [0.24, 0.63, 1.54], "Al186": [-0.86, -0.91, 1.11], "Al146": [1.21, 1.13, -1.34], "O269": [-0.33, 1.81, -0.73], "Al192": [-1.05, 1.84, 0.89], "O255": [1.88, -0.38, -0.72], "O273": [0.83, -1.82, 1.19], "O261": [-2.16, 0.48, 1.2], "Al144": [2.29, -0.71, 1.14], "Zn38": [-2.48, -0.21, -1.26], "Zn24": [0.69, -2.27, -0.84], "O216": [2.28, -0.25, 2.89], "O247": [-0.61, -3.77, -0.71], "O228": [3.48, 0.71, 0.98], "O237": [-0.13, -2.36, -2.98], "O234": [-0.54, 3.22, 1.98], "Zn31": [-0.43, -0.6, -3.71], "O102": [-2.22, -0.07, -3.24], "O87": [-2.71, 2.91, 0.71], "Al149": [2.8, 1.5, 2.43], "Zn34": [3.37, -1.56, -1.3], "Ga9": [-1.61, -3.11, -2.02], "O222": [3.82, -1.76, 1.13], "O77": [-3.25, -2.21, -1.99], "O262": [1.58, 2.16, 3.53], "Al176": [1.75, -0.84, 4.47], "O143": [2.98, -1.75, -3.45], "O207": [0.34, 0.31, 4.96]}, "top, those over 0.1 Å from the start": {"H274": [0.0, 0.0, 0.0], "O104": [-0.8, -0.79, -0.51], "O101": [0.69, 0.77, 0.67], "Al186": [-0.94, -1.13, 1.22], "Al146": [1.2, 1.1, -1.19], "O269": [-0.62, 1.84, -0.98], "Al192": [-0.88, 1.84, 0.84], "O255": [2.01, -0.54, -0.89], "O261": [-1.74, 0.47, 1.59], "Al144": [2.19, -0.58, 1.05], "Zn38": [-2.12, 0.3, -1.33], "Zn24": [0.77, -2.27, -0.93], "O216": [2.21, -0.22, 2.83], "O247": [-0.76, -3.56, -0.57], "O234": [-0.46, 3.22, 1.93], "O87": [-2.66, 2.8, 0.74], "Zn34": [3.53, -1.75, -1.02], "Ga9": [-1.59, -3.21, -2.11], "O77": [-3.2, -2.29, -2.09], "O143": [2.92, -1.83, -3.61]}, "end, those over 0.1 Å from the start": {"H274": [-0.79, -1.26, -1.3], "O104": [-1.29, -0.93, -0.54], "O101": [1.01, 0.96, 0.89], "Al186": [-0.92, -1.08, 1.17], "Al146": [1.24, 1.06, -1.04], "O269": [-0.54, 1.76, -0.84], "Al192": [-0.57, 1.77, 0.99], "O255": [1.93, -0.61, -0.85], "O273": [0.74, -1.76, 1.17], "O261": [-1.64, 0.52, 1.61], "Al144": [2.21, -0.57, 1.07], "Zn38": [-2.15, 0.62, -1.29], "Zn24": [0.91, -2.47, -0.85], "O247": [-0.68, -3.62, -0.61], "O237": [-0.1, -2.33, -2.84], "O234": [-0.44, 3.26, 1.95], "Al149": [2.73, 1.49, 2.33], "Zn34": [3.57, -1.74, -1.0], "Ga9": [-1.6, -3.29, -2.12], "O77": [-3.22, -2.41, -2.17], "O143": [2.92, -1.82, -3.57]}}, "other_routes_in_r²SCAN": ["Its top lies 0.23 eV under the given one's, and in it O228–H274 also forms and O245–H274 doesn't change as named."], "run_times": ["r²SCAN relaxation in our DFT code (273 atoms): 41 s on 16 vCPUs (AMD EPYC).", "r²SCAN single point with a search for lower states in our DFT code, 4 runs (273 to 274 atoms): 156 to 221 s each on 16 vCPUs (AMD EPYC).", "sketches of the reaction's routes from a model of springs: 5 s on 2 vCPUs (AMD EPYC).", "searches for saddles and their ends with a learned potential, and not DFT (274 atoms): 37 s on one shared H100.", "r²SCAN single point in our DFT code, 4 runs (274 atoms): 46 to 65 s each on 16 vCPUs (AMD EPYC).", "r²SCAN relaxation of a reaction's end in our DFT code, 6 runs (274 atoms): 110 to 244 s each on 16 vCPUs (AMD EPYC).", "r²SCAN elastic band in our DFT code, 2 runs (274 atoms): 1,086 to 1,169 s each on 16 vCPUs (AMD EPYC).", "HSE06 relaxation in our DFT code (273 atoms): 400 s on 16 vCPUs (AMD EPYC).", "HSE06 single point with a search for lower states in our DFT code (273 atoms): 607 s on 32 vCPUs (AMD EPYC).", "HSE06 relaxation of a reaction's end in our DFT code, 2 runs (274 atoms): 17 to 19 s each on one H100.", "HSE06 elastic band in our DFT code (274 atoms): 99 s on one H100.", "HSE06 single point with a search for lower states in our DFT code, 3 runs (274 atoms): 39 to 40 s each on one H100.", "HISS single point with a search for lower states in our DFT code (274 atoms): 57 s on one H200.", "HISS single point with a search for lower states in our DFT code (273 atoms): 625 s on 32 vCPUs (AMD EPYC).", "HISS single point with a search for lower states in our DFT code, 2 runs (274 atoms): 57 s each on one H100.", "r²SCAN displacements of hydrogen in our DFT code, 3 runs (274 atoms): 220 to 240 s each on 16 vCPUs (AMD EPYC)."]}